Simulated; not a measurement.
{"property": "how strain changes a hop's barrier", "host": "rutile SnO2", "formula": "SnO2", "defect": "Si on a site of Sn paired with a vacancy of Sn", "symbol": "Si_Sn–v_Sn", "method": "Plane-wave PAW DFT, in a supercell of 120 sites with one k-point away from Γ, Gaussian smearing of 0.01 eV and no symmetry, at 0 K and without vibrations, dispersion or spin–orbit coupling. The starts are the lowest form and the highest saddle of the lowest path for long-range travel that a search with elastic bands had found in r²SCAN, without strain and with an older build. That path keeps the vacancy within 4.7 Å of the guest. r²SCAN relaxed the atoms to 0.005 eV/Å without strain, and to 0.01 at each strain of the series. The saddle, to twice those forces, came from a minimum-mode search that tested its curvature and order once but not its ends, and was mostly followed by relaxations across that mode and our own Newton steps along it. HSE06 and PBEsol each moved the atoms again, without strain. Each method has its own lattice and elastic constants, and its cutoff's middle is 570 eV in r²SCAN, 510 eV in HSE06 and 510 eV in PBEsol. Each relaxed cell was searched for lower electronic states. A strained one starts from the unstrained structure and magnetic order, so another form may come lower under strain. Dipoles come from the stress less the perfect supercell's, averaged over the defect's own symmetry. Charged formation energies have Kumagai and Oba's correction, with r²SCAN's static permittivity and its slope in the strain. Their dipoles take the band edge's own slope, in place of the program's estimated offset. A barrier is a plain difference of energies.", "known_error": "This kind missed its check against measurements. The main methods missed five measured migration volumes, all small, by 93% of their mean size on average. Only one was in a host with a gap, germanium, where r²SCAN has the right sign but over twice the size. No saddle's anisotropy was checked. A migration volume can depend on the supercell's size, mostly in oxides and Ge. In r²SCAN a larger supercell changed 13 of 77 migration volumes by over 10% and 0.5 Å³, with a median of 19% among those. Ten of them were among the 32 in oxides, and two among the five in Ge.", "definitions": "Strain and stress are positive in tension. The conventional cell's a lies along x and its b in the plane of x and y, and tensors are listed as xx, yy, zz, yz, xz and xy. The elastic dipole is minus the formation energy's slope in the strain, with the atoms' chemical potentials fixed. The relaxation volume is that energy's slope in the pressure, where 1 Å³ is 6.24 meV/GPa. It's the crystal's change of volume at a fixed number of sites. An atom's listed neighbours are only its nearest, and may leave out bonds that are over about a tenth longer. So these volumes and the series leave out the new site that a vacancy's atom may take elsewhere, which its formation volume and enthalpy would include. A charged defect's values depend on where its electrons go, and have the Fermi level tied to the valence band's top unless they name the conduction band. Where a strain splits either edge, dipoles and slopes take its mean. The barrier is the saddle's energy over the lowest form's, which needn't lie beside it, and leaves out the defect's formation. The migration dipole is the saddle's less the mean over the lowest form's orientations, and a positive migration volume means that pressure raises the barrier. Under biaxial strain the crystal is a film on the named plane with a free face, and under uniaxial stress a bar along the named direction with free sides, both by linear elasticity. Slopes are for the printed orientation under each equivalent plane or direction. The series takes at each sign the one that lowers the energy most, as if the defect could turn, and does so for the form and the saddle separately, so it gives the easiest copy of this hop, which needn't be enough for long-range travel. The barrier's slopes hold only while a strain splits the lowest form's orientations by less than kT.", "notes": ["The search for this path had a lower r²SCAN barrier in a larger supercell, so the barrier here, and any rate from it, probably depends on the cell's size.", "Another saddle on the path lay within 0.15 eV of this one, and could become the highest under strain.", "This charge needn't be the stable one at a given Fermi level.", "The series changes the barrier by more than the margin at which the search met another form and another path's top. No such rival was strained, so at the larger strains this needn't be the barrier to travel.", "Without strain, one such path runs only along one line, or any equivalent one, and the search found none as low that spreads further.", "In r²SCAN the correction for the charge's images gives +4 Å³ of the relaxation volume of the lowest form, which is less sure for that.", "In r²SCAN the correction for the charge's images gives +4 Å³ of the relaxation volume of the saddle, which is less sure for that."], "host_crystal": {"space_group": "P4_2/mnm", "a_b_c_Å": {"r²SCAN": [4.76, 4.76, 3.201], "HSE06": [4.755, 4.755, 3.188], "PBEsol": [4.769, 4.769, 3.212]}, "volume_per_atom_Å3": {"r²SCAN": 12.08, "HSE06": 12.01, "PBEsol": 12.18}, "bulk_modulus_GPa": {"r²SCAN": 203, "HSE06": 206, "PBEsol": 187}, "elastic_constants_in_r²SCAN_GPa": {"C11": 255, "C12": 174, "C13": 152, "C33": 437, "C44": 100, "C66": 205}, "band_gap_eV": {"r²SCAN": 1.78, "HSE06": 2.94, "PBEsol": 0.92}, "gap_under_pressure_meV_per_GPa": {"r²SCAN": 53.5, "HSE06": 55.0, "PBEsol": 53.6}}, "lowest_form": {"charge": -4, "net_spin_μB": 0, "structure_in_r²SCAN": {"point_group_within_0.1_Å": "mm2", "in_words": "One Si has 2 O at 1.67 Å and 4 O at 1.92 to 1.97 Å, and lies on a site of Sn, which in the perfect crystal has 6 neighbours at a mean 2.06 Å. A site of Sn, which in the perfect crystal has 6 neighbours at a mean 2.06 Å, is empty, with 2 O at 2.07 Å, 2 O at 2.23 Å and 2 O at 2.40 Å from its middle. The host's other largest moves are O by 0.44 Å and O by 0.44 Å.", "nearest_atoms_Å": ["Si 0.00 0.00 -1.57", "O -0.88 0.90 -0.47", "O 0.88 -0.90 -0.47", "O -1.37 -1.34 -1.69", "O 1.37 1.34 -1.69", "O 0.85 -0.87 -3.12", "O -0.85 0.87 -3.12", "O 1.47 1.45 1.59", "O -1.47 -1.45 1.59", "O 0.97 -0.99 3.32", "O -0.97 0.99 3.32"]}, "Bader_charges_and_volumes_in_r²SCAN": "Si +3.30 e and 2.8 Å³; the perfect host's O -1.31 e and 13.2 Å³; the perfect host's Sn +2.63 e and 9.9 Å³", "elastic_dipole_eV": {"r²SCAN": [-4.7, -4.7, -4.3, 0.0, 0.0, 0.6], "HSE06": [-3.9, -3.9, -3.4, 0.0, 0.0, 1.0], "PBEsol": [-4.7, -4.7, -4.7, 0.0, 0.0, 0.9]}, "relaxation_volume_Å3": {"r²SCAN": -3.7, "HSE06": -3.0, "PBEsol": -4.0}, "relaxation_volume_with_the_Fermi_level_at_the_conduction_band_Å3": {"r²SCAN": -38.0, "HSE06": -38.2, "PBEsol": -38.4}}, "saddle": {"charge": -4, "net_spin_μB": 0, "structure_in_r²SCAN": {"point_group_within_0.1_Å": "1", "in_words": "One Si has 6 O at 1.68 to 1.88 Å, and lies 0.16 Å from a site of Sn, which in the perfect crystal has 6 neighbours at a mean 2.06 Å. One O has 1 Si at 1.68 Å and 1 Sn at 1.86 Å, and lies 0.58 Å from a site of O, which in the perfect crystal has 3 neighbours at a mean 2.06 Å. One Sn lies between the sites, with 2 O at 1.86 Å and 1 O at 2.02 Å. A site of Sn, which in the perfect crystal has 6 neighbours at a mean 2.06 Å, is empty, with 5 O at 2.09 to 2.19 Å and 1 O at 2.41 Å from its middle. A site of Sn, which in the perfect crystal has 6 neighbours at a mean 2.06 Å, is empty, with 5 O at 2.06 to 2.27 Å and 1 O at 2.50 Å from its middle. The host's other largest moves are O by 0.35 Å.", "nearest_atoms_Å": ["Si -1.77 -1.64 -0.05", "O -0.70 -0.35 -0.12", "Sn 0.98 0.36 0.26", "O -3.03 -2.92 -0.04", "O 1.60 2.08 -0.13", "O -2.67 -0.80 1.38", "O -0.88 -2.53 -1.45", "O -0.86 -2.50 1.34", "O -2.67 -0.82 -1.48", "O 2.24 -0.71 1.42", "O -0.73 2.25 1.49", "O -0.17 -0.19 3.14", "O 2.18 -0.68 -1.36", "O -0.76 2.30 -1.64", "O 1.73 1.74 3.21", "O -0.20 -0.19 -3.32", "O 1.74 1.74 -3.37"]}, "Bader_charges_and_volumes_in_r²SCAN": "Si +3.31 e and 2.7 Å³; O -1.41 e and 13.9 Å³; Sn +2.53 e and 12.7 Å³", "elastic_dipole_eV": {"r²SCAN": [2.8, 3.1, -13.7, -2.6, 2.7, 4.6], "HSE06": [3.9, 4.4, -12.9, -2.8, 2.9, 3.9], "PBEsol": [1.9, 2.2, -13.2, -2.4, 2.5, 2.8]}, "relaxation_volume_Å3": {"r²SCAN": 0.0, "HSE06": 1.0, "PBEsol": -0.4}, "relaxation_volume_with_the_Fermi_level_at_the_conduction_band_Å3": {"r²SCAN": -34.3, "HSE06": -34.3, "PBEsol": -34.7}}, "hop": {"largest_moves_between_its_ends": "Sn by (0.0, 0.0, 2.8) Å", "barrier_eV": {"r²SCAN": 2.37, "HSE06": 2.32, "PBEsol": 2.26}, "migration_dipole_eV": {"r²SCAN": [7.5, 7.9, -9.4, -2.6, 2.7, 4.6], "HSE06": [7.8, 8.4, -9.4, -2.8, 2.9, 3.9], "PBEsol": [6.7, 7.0, -8.5, -2.4, 2.5, 2.8]}, "migration_volume_Å3": {"r²SCAN": 3.7, "HSE06": 4.0, "PBEsol": 3.7}, "slopes_of_the_barrier": {"meV_per_%_of_biaxial_strain": {"(0 0 1)": {"r²SCAN": -220, "HSE06": -226, "PBEsol": -197}}, "meV_per_%_of_strain_under_uniaxial_stress": {"[1 0 0]": {"r²SCAN": -41, "HSE06": -43, "PBEsol": -36}, "[0 1 0]": {"r²SCAN": -47, "HSE06": -52, "PBEsol": -40}}}, "classical_rates_with_an_assumed_prefactor_of_1e13_per_s": {"at_400_°C": {"log10_of_hops_per_s": {"r²SCAN": -4.7, "HSE06": -4.4, "PBEsol": -3.9}, "factor_at_1_GPa_of_pressure": {"r²SCAN": 0.67, "HSE06": 0.65, "PBEsol": 0.67}, "range_of_the_methods_in_decades": 0.8}}}, "agreement_of_the_methods": "Each of the defect's volumes and slopes has 3 methods. Of the 8 that aren't close to zero, they differ on the sign of 1 (the volume of the saddle), and their range is a median 15% of the largest size.", "series_in_r²SCAN": {"hydrostatic_pressure": {"volume_change_%": [-1.5, 0.0, 1.5], "pressure_GPa": [3.18, 0.0, -2.92], "lowest_form": {"mean_distance_from_Si_to_its_2_nearest_O_Å": [1.668, 1.669, 1.669], "mean_distance_from_an_empty_site_of_Sn_to_its_neighbours_Å": [2.203, 2.231, 2.259]}, "saddle": {"mean_distance_from_Si_to_its_5_nearest_O_Å": [1.812, 1.821, 1.829], "mean_distance_from_an_empty_site_of_Sn_to_its_neighbours_less_any_that_has_left_its_site_Å": [2.173, 2.192, 2.213]}, "barrier_eV": [2.439, 2.37, 2.3]}, "biaxial_strain_on_(0 0 1)": {"strain_%": [-2.0, -1.0, 0.0, 1.0, 2.0], "stress_GPa": [-6.9, -3.34, 0.0, 3.11, 6.0], "volume_change_per_unit_strain": 1.31, "lowest_form": {"mean_distance_from_Si_to_its_2_nearest_O_Å": [1.673, 1.671, 1.669, 1.667, 1.666], "mean_distance_from_an_empty_site_of_Sn_to_its_neighbours_Å": [2.195, 2.213, 2.231, 2.248, 2.263]}, "saddle": {"mean_distance_from_Si_to_its_5_nearest_O_Å": [1.811, 1.815, 1.821, 1.826, 1.832], "mean_distance_from_an_empty_site_of_Sn_to_its_neighbours_less_any_that_has_left_its_site_Å": [2.164, 2.178, 2.192, 2.208, 2.224]}, "barrier_eV": [2.814, 2.591, 2.37, 2.152, 1.94]}, "uniaxial_stress_along_[1 0 0]_unless_another_is_named": {"strain_%": [-1.0, 0.0, 1.0], "stress_GPa": [-1.27, 0.0, 1.29], "volume_change_per_unit_strain": 0.26, "lowest_form": {"mean_distance_from_Si_to_its_2_nearest_O_Å": [1.67, 1.669, 1.669], "mean_distance_from_an_empty_site_of_Sn_to_its_neighbours_Å": [2.228, 2.231, 2.235]}, "saddle": {"direction": ["[1 0 0]", null, "[0 1 0]"], "mean_distance_from_Si_to_its_5_nearest_O_Å": [1.82, 1.821, 1.822], "mean_distance_from_an_empty_site_of_Sn_to_its_neighbours_less_any_that_has_left_its_site_Å": [2.19, 2.192, 2.197]}, "barrier_eV": [2.412, 2.37, 2.324]}}, "run_times": ["r²SCAN relaxation and search for lower states of the perfect supercell, in the DFT code (120 atoms): 69 s on 8 vCPUs (AMD EPYC).", "r²SCAN relaxation and search for lower states, in the DFT code (119 atoms): 105 s on 8 vCPUs (AMD EPYC).", "r²SCAN relaxations and searches for lower states under strain of the perfect supercell, in the DFT code, 4 runs (120 atoms): 148 to 257 s each on 8 vCPUs (AMD EPYC, Intel Xeon).", "r²SCAN relaxations and searches for lower states under strain, in the DFT code (119 atoms): 727 s on 8 vCPUs (AMD EPYC).", "r²SCAN saddle search and search for lower states, in the DFT code (119 atoms): 403 s on 8 vCPUs (AMD EPYC).", "r²SCAN saddle searches and searches for lower states under strain, in the DFT code (119 atoms): 792 s on 8 vCPUs (AMD EPYC).", "HSE06 relaxation and search for lower states of the perfect supercell, in the DFT code (120 atoms): 27 s on one H200.", "HSE06 relaxation and search for lower states, in the DFT code (119 atoms): 23 s on one H200.", "HSE06 saddle search and search for lower states, in the DFT code (119 atoms): 62 s on one H200.", "PBEsol relaxation and search for lower states of the perfect supercell, in the DFT code (120 atoms): 44 s on 8 vCPUs (AMD EPYC).", "PBEsol relaxation and search for lower states, in the DFT code (119 atoms): 107 s on 8 vCPUs (Intel Xeon).", "PBEsol saddle search and search for lower states, in the DFT code (119 atoms): 138 s on 8 vCPUs (Intel Xeon)."]}